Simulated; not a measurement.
{"fragment": "CH3C(C)CH", "formula": "C4H4", "face": "Ir(111)", "about": "Part of a network of reactions for the thermal atomic layer deposition of Ir on itself. The slab was cut from the crystal at rev-vdW-DF2's lattice (a = 3.859 Å), and is 11.1 Å thick, with its lowest 67% of atoms held. In rev-vdW-DF2's tests of this slab with Cl, CO and an adatom, a finer k-mesh than the energies' moved an energy of adsorption by up to 0.02 eV (1.0%), a wider cell (where the site was the same) by 0.05 eV (2.3%), and more held layers by 0.06 eV (2.9%), where the percentages are of those energies' mean size.", "method": "Plane-wave PAW DFT. rev-vdW-DF2 made the structures and vibrations, from starts that learned potentials proposed, and r²SCAN+rVV10, optB88-vdW and RPBE are single points on those structures. optB88-vdW is close kin to rev-vdW-DF2, so their agreement shows little, and RPBE has no dispersion, so it binds large fragments too weakly. A star marks what is adsorbed. Each fragment is alone in its cell on a clean face, where a film that grows is crowded and rough. Energies are electronic, with no zero-point energy unless they say so. The slab is Ir96, with its lowest 64 atoms held, in a cell of 1.03 nm² by 27.5 Å, with a dipole correction. Its k-mesh is 2×2 shifted for structures and 3×3 shifted for energies, which are extrapolated from a Gaussian smearing of 0.2 eV. Each energy had a search for lower electronic states. rev-vdW-DF2's also tested for a magnet, and the other methods have spin only where it found one. Free molecules and solids were relaxed in rev-vdW-DF2 too, in cells and meshes of their own, and each method has one cutoff for them and the slab. Atoms count as bonded within 1.22 times the sum of their covalent radii plus 0.1 Å, and hollows of different stacking aren't told apart. Wavenumbers are with the slab held still, so by the reduced mass the stretch of a bond to one of its atoms is too low, by up to about half where that atom is much the lighter.", "search": "The learned potential PET-MAD relaxed 112 starts, which were made by docking it at random sites. It then tried 64 changes to the lowest. Another learned potential relaxed 144 more starts. DFT relaxed 3 of the proposed structures.", "known_errors": ["Against 9 binding energies of H, O and small molecules on Ru, Rh and Ir, derived from measurements, the mean absolute error was 0.33 eV (29% of the mean size) in rev-vdW-DF2, 0.49 (43%) in r²SCAN+rVV10, 0.33 (29%) in optB88-vdW and 0.29 (25%) in RPBE. In rev-vdW-DF2, all of them were too strong. RPBE's error is mostly that of NH₃ and two alkanes, which it binds too weakly or not at all. In rev-vdW-DF2, 7 differences between them of over 0.2 eV (0.61 on average) were 25% off, and 100% had the right sign. So rev-vdW-DF2 missed our pass mark (0.2 eV and 25%, with differences under 50% off and 85% right in sign). Trends between faces are barely tested. No measured case had a halogen, a precursor or a large ligand, or was on Mo or a compound.", "A random 75 early fragments were searched again, about three times as hard and from another seed. In rev-vdW-DF2 that found a state over 0.1 eV lower (3% of a mean formation energy) in 6 of them, by at most 0.8 eV. The larger ones among them had had about 50 to 65 starts on PET-MAD, where later ones have 112."], "formation_energy_eV": {"reaction": "4 CH4(g) → CH3C(C)CH* + 6 H2(g)", "rev-vdW-DF2": 3.22, "r²SCAN+rVV10": 3.47, "optB88-vdW": 3.36, "RPBE": 4.61, "range": "1.39 eV, 38% of their mean size (0.25 eV without RPBE)", "signs": "agree"}, "in_rev-vdW-DF2": {"bonded": "C to 3 Ir; C to 1 Ir; C to 2 Ir", "bonds_to_the_slab_Å": {"C1–Ir(s)": [1.98, 2.0, 2.13], "C2–Ir(s)": [2.23], "C3–Ir(s)": [2.04, 2.27]}, "own_bonds_Å": {"C1–C2": 1.45, "C2–C3": 1.44, "C3–H4": 1.1, "C2–C5": 1.5, "C5–H6": 1.1, "C5–H7": 1.1, "C5–H8": 1.1}, "bader_charge_e": -0.45, "bader_charges_e": {"C1": -0.39, "C2": -0.03, "C3": -0.22, "H4": 0.06, "C5": 0.04, "H6": 0.03, "H7": 0.03, "H8": 0.04}, "work_function_eV": {"clean": 5.75, "with_it": 4.96}, "d_band_centre_of_the_bonded_atoms_when_clean_eV": -2.13, "largest_move_of_a_slab_atom_Å": 0.16, "wavenumbers_cm-1": "116 148 172 251 320 363 443 504 619 660 826 885 979 1004 1114 1241 1313 1352 1420 1425 2938 2973 3004 3032", "poses_and_their_eV_above_it_on_the_structures_mesh": [["C to 3 Ir; C to 1 Ir; C to 2 Ir", 0.0], ["C to 3 Ir; C to 1 Ir; C to 2 Ir", 0.2]], "structure_Å": "C1 0.00 0.00 1.24; C2 1.07 -0.27 2.17; C3 2.34 0.29 1.76; H4 3.19 0.00 2.41; C5 0.91 -1.14 3.38; H6 0.60 -0.52 4.23; H7 1.85 -1.65 3.64; H8 0.13 -1.89 3.21; Ir(s) -1.36 -0.94 0.11; Ir(s) 0.01 1.55 0.02; Ir(s) 1.49 -1.01 0.10; Ir(s) 2.76 1.46 0.15"}, "run_times": ["a search for a fragment's poses with the learned potential PET-MAD (104 atoms): 646 s on 16 vCPUs (AMD EPYC).", "relaxations with a learned potential, and not DFT (104 atoms): 22 s on one shared H100.", "rev-vdW-DF2 relaxation of a slab, 4 runs (96 to 104 atoms): 58 to 183 s each on 16 vCPUs (AMD EPYC).", "rev-vdW-DF2 single point on a slab, with a search for lower electronic states, 3 runs (96 to 104 atoms): 30 to 571 s each on 16 vCPUs (AMD EPYC).", "r²SCAN+rVV10 single point on a slab, with a search for lower electronic states, 2 runs (96 to 104 atoms): 206 to 317 s each on 16 vCPUs (AMD EPYC).", "optB88-vdW single point on a slab, with a search for lower electronic states, 2 runs (96 to 104 atoms): 52 to 95 s each on 16 vCPUs (AMD EPYC).", "RPBE single point on a slab, with a search for lower electronic states, 2 runs (96 to 104 atoms): 39 to 108 s each on 16 vCPUs (AMD EPYC).", "rev-vdW-DF2 force constants of an adsorbate by finite differences in the DFT code, 2 runs (104 atoms): 788 to 845 s each on 16 vCPUs (AMD EPYC, Intel Xeon)."]}